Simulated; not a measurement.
{"formula": "Cu6AlGe", "space_group": "Pmm2", "property": "plasma frequency and Fermi velocity", "method": {"name": "r²SCAN", "program": "The DFT code and BoltzTraP2 26.3.1", "known_error": "In our tests on 28 metals, its plasma frequencies missed the measured ones by 13% in the median and were mostly too high, most of all in the magnets Fe and FeSn, at 1.7 and 2.6 times the measured."}, "notes": ["BoltzTraP2 interpolated the bands from 880 irreducible k-points. The sums over the Fermi surface are at 300 K, without spin–orbit coupling. The plasma frequency is Drude's, unscreened. All electrons are taken to have one mean free path λ, which isn't calculated. Correlations that make electrons heavier are left out."], "structure": {"cell": {"a": 4.172, "b": 5.197, "c": 4.504}, "sites": [["Cu", "1a", 0, 0, 0], ["Cu", "1d", 0.5, 0.5, 0.3328], ["Cu", "2g", 0, 0.2498, 0.5008], ["Cu", "2h", 0.5, 0.2521, 0.8309], ["Al", "1b", 0, 0.5, 0.9916], ["Ge", "1c", 0.5, 0, 0.3317]], "relaxed_in": "r²SCAN", "starting_structure": "a calculated one from the Open Quantum Materials Database"}, "values": {"plasma_frequency_eV": 7.2, "rms_fermi_velocity_1e5_m_per_s": 9.29, "resistivity_times_mean_free_path_1e-16_ohm_m2": 9.22, "lowest_plasma_frequency_eV": 6.49, "highest_plasma_frequency_eV": 8.2, "resistivity_times_mean_free_path_along_best_axis_1e-16_ohm_m2": 7.6, "resistivity_times_mean_free_path_along_worst_axis_1e-16_ohm_m2": 10.9}, "ground_state": {"method": "r²SCAN", "program": "dft", "energy_above_hull_meV_per_atom": 16, "magnetic_order": "none"}, "notes_on_the_results": {"notes": ["The plasma frequency is 8.20 eV along a, 6.80 along b and 6.49 along c, with a root mean square of 7.20. On their own k-mesh, these sums have 0.28 states per eV and atom at the Fermi level.", "The resistivity times λ is 7.60 × 10⁻¹⁶ Ω m² along a, 9.77 along b and 10.9 along c, with a harmonic mean of 9.22."]}, "run_times": {"this_property": ["r²SCAN single point with band energies (8 atoms, 480 k-points, bands at 140 k-points): 37 s on 4 vCPUs (AMD EPYC).", "r²SCAN single point with band energies, 4 runs (8 atoms, 480 k-points): from 15 s (bands at 330 k-points) to 25 s (bands at 880 k-points) on 16 vCPUs (AMD EPYC), summing to 71 s.", "BoltzTraP2, band interpolation and Boltzmann transport, 3 runs (8 atoms): from 13 s (4 bands, 140 irreducible k-points) to 18 s (5 bands, 880 irreducible k-points) on 4 vCPUs (AMD EPYC), summing to 44 s.", "Together these used 24 vCPU-minutes."]}}